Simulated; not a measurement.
{"formula": "CuCo2Se4", "space_group": "Fd-3m", "property": "optical response and colour of a metal", "method": {"name": "r²SCAN", "program": "dft", "known_error": "In our tests on 21 metals, its reflectance near 633 nm missed the measured one by 4 percentage points in the median, but by 19 to 28 in copper, TiN and AuAl₂, and in an earlier test by 38 in VN."}, "notes": ["The spectrum is that of independent particles, without local fields or spin–orbit coupling. The free electrons' damping isn't calculated, but taken as 0.1 eV. The transitions between bands are smeared by 0.1 eV, and their lifetimes, which would smooth peaks and dips, are left out.", "A reflectance is a flat surface's at normal incidence, and the colour is that of its mirror reflection in daylight. They and ε are means over polarisations. The film is free-standing and has that mean ε, and the sunlight is AM1.5G. The sphere is far smaller than the wavelength, and a value for a range is a mean over photon energy. The dip is the lowest clear local minimum from 390 to 750 nm, and its place is only rough.", "The lowest plasmon is taken as the first energy at which ε₁ rises through zero with an ε₂ under 2, or under 5 if that zero is sharp. The strongest peak of energy loss can lie far higher."], "structure": {"origin_choice": 2, "cell": {"a": 9.953}, "sites": [["Cu", "8a", 0.125, 0.125, 0.125], ["Co", "16d", 0.5, 0.5, 0.5], ["Se", "32e", 0.2619, 0.2619, 0.2619]], "relaxed_in": "r²SCAN", "starting_structure": "a calculated one, made by putting other elements into a structure from the Materials Project or the Crystallography Open Database and relaxing it with the learned potential PET-OMat"}, "values": {"unscreened_plasma_energy_of_free_electrons_eV": 2.69, "lowest_plasmon_eV": 4.59, "interband_onset_eV": null, "width_of_clear_window_above_plasmon_eV": 0.0, "reflectance_percent": {"450 nm": 41, "550 nm": 47, "633 nm": 45, "650 nm": 45}, "permittivity_at_633_nm": {"ε1": 6.9, "ε2": 16}, "dip_in_reflectance": {"wavelength_nm": 410, "reflectance_percent": 40}, "interband_ε2": {"0.5 eV": 18, "0.75 eV": 33, "1 eV": 8.2, "1.25 eV": 11, "1.5 eV": 15, "2 eV": 16, "3 eV": 11, "5 eV": 4.2}, "colour_CIELAB": {"L*": 74, "a*": -4, "b*": 5, "C*": 6}, "sunlight_absorbed_by_an_opaque_piece_percent": 54, "daylight_through_a_10_nm_film_percent": 28, "absorption_of_a_small_sphere_in_water_um2_per_um3": {"400 to 700 nm": 16, "700 to 1350 nm": 5.8}, "mean_interband_ε2_from_800_to_2500_nm": 18}, "ground_state": {"method": "r²SCAN", "program": "dft", "energy_above_hull_meV_per_atom": 0, "magnetic_order": "none"}, "notes_on_the_results": {"notes": ["The mean ε₁ first rises through zero at 0.41 eV, but with an ε₂ of 16 that is too damped to count as a plasmon. The lowest zero that is sharp, or has little loss, is the plasmon at 4.59 eV.", "Up to 8 eV, the mean ε₂ of the transitions between bands has local peaks of 41 at 0.7 eV, 18 at 1.7 eV and 6.5 at 5.2 eV. It is already over 1 at 0.3 eV, the lowest energy that is looked at, so no onset is given. It is over 1 at the plasmon, so no clear window, in which it would stay under 1, opens there.", "Between 0.5 and 5 eV, a small sphere of it in water absorbs with its most prominent peak at 4.45 eV, where its cross-section for each volume is 83 μm² per μm³ and ε is −1.0 + 4.2i. The sphere's plasmon needs ε₁ near −3.5 and a small ε₂."]}, "run_times": {"this_property": ["r²SCAN single point with independent-particle optics (14 atoms, 6×6×6 k-mesh, 211 bands, k·p interpolation between the k-points): 74 s on 4 vCPUs (AMD EPYC)."]}}